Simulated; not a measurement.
{"formula": "Y2(SO4)3", "space_group": "R-3c", "property": "point defect", "of": {"defect": "O vacancy", "site_is_one_of": [["O", "36f", 0.0278, 0.207, 0.2], ["O", "36f", 0.0308, 0.2158, 0.908]]}, "method": {"name": "r²SCAN supercell at one k-point, searched from several starting structures in PBEsol, corrected for its size, and set against HSE06's band edges", "program": "VASP 6.6.1, with our DFT code for the band edges and the permittivity, and pydefect 0.10.1 for the correction", "known_error": "Seven anion vacancies' levels were 0.6 eV from measured ones on average; formation energies were 0.5 eV off for Schottky and Frenkel pairs, nearly all in halides, and a like calculation of neutral oxygen vacancies was 0.8 eV off."}, "notes": ["Charges from +2 to −4 were calculated, in a supercell of 102 atoms whose images lie 9.5 Å apart. There, at one mean-value k-point, away from Γ, VASP relaxed 16 defect structures with PBEsol, and then, with r²SCAN, the best at each charge that the defect held. A relaxation stops, often at its first step in the second functional, once it is predicted to gain under 4 meV more in the first or 8 meV in the second, and that gain is counted. One that runs out of steps may have up to 50 meV left. The size correction (after Kumagai and Oba) uses a static permittivity of 5.7 to 5.9 by axis.", "Only the nearest neighbours are listed, so longer bonds may be left out.", "The remaining notes are on the crystal's structure and ground state.", "The gap in r²SCAN is typically 20 to 30% too narrow, by our tests."], "caution": "Some of these results are doubtful; see the notes after them.", "values": {"stable_charges": null, "transition_levels": null, "formation_energy_with_fermi_level_at_valence_band_top_eV": null, "formation_energy_with_fermi_level_in_mid_gap_eV": null}, "structure": {"cell": {"a": 9.215, "c": 23.733}, "sites": [["Y", "12c", 0, 0, 0.1433], ["S", "18e", 0.2844, 0, 0.25], ["O", "36f", 0.0278, 0.207, 0.2], ["O", "36f", 0.0308, 0.2158, 0.908]], "relaxed_in": "r²SCAN", "starting_structure": "a calculated one from the Materials Cloud three-dimensional crystals database, as copied in the data set Massive Atomic Diversity"}, "ground_state": {"method": "r²SCAN", "program": "our DFT code", "energy_above_hull_meV_per_atom": 0, "magnetic_order": "none"}, "notes_on_the_results": {"notes": ["The band edges are HSE06's, by our DFT code, 7.8 eV apart. Aligned by the mean electrostatic potential, HSE06's valence-band top lies 0.84 eV below r²SCAN's, and its conduction-band bottom 0.32 eV above r²SCAN's, whose gap is 6.62 eV with the supercell's settings. Unless it is said below, a deep level stays put while those edges move, so its depth changes by that edge's shift.", "The defect's levels aren't settled, since at a charge of −3 a run didn't finish or didn't settle.", "The study goes on without counting those runs of the defect, so none of the numbers below is settled. As the Fermi level rises through the gap, the defect's charge goes from +2 to +1, then 0, then −4. (+2/+1) lies 1.59 eV above the valence-band top and 6.19 eV below the conduction-band bottom. (+1/0) lies 1.82 eV above the valence-band top and 5.96 eV below the conduction-band bottom. (0/−4) lies 6.00 eV above the valence-band top and 1.78 eV below the conduction-band bottom. It takes more than one electron at once (negative U), and there the charge −1 lies 1.02 eV higher, −2 lies 0.03 eV higher and −3 lies 0.14 eV higher.", "At a charge of +2, one S atom nearby moves 1.5 Å away from the site, and then has 4 O at 1.43 to 1.72 Å. At a charge of +1, with one unpaired electron and 98% of the atoms' spin on one S and three O, one S atom nearby moves 1.0 Å away from the site, and then has 3 O at 1.47 Å. At a charge of 0, its nearest S (at first 1.47 Å away) moves about 0.35 Å inwards. At a charge of −4, one Y atom nearby moves 1.8 Å towards the site, and then has 4 O at 2.09 to 2.37 Å.", "Formation energy, not settled: 1.03 eV with the Fermi level in mid-gap (−2.39 eV at the valence-band top and −6.11 eV at the conduction-band bottom), under the conditions of growth that favour the defect most, with a chemical potential, counted from the element at 0 K, of −2.15 eV for O, in equilibrium with elemental S and solid Y₂O₂(SO₄) (structure by analogy). Under the conditions that favour it least, it costs 1.05 eV more. Where the energy is below zero, the defect would form until it had moved the Fermi level.", "At a charge of −4 the defect can capture a hole from the valence-band top, which frees 5.86 eV. Its luminescence isn't settled, since its levels aren't, so these numbers are only for information. The atoms then move, by 12.1 amu^½ Å in mass-weighted distance, and give 1.62 eV to phonons, so the emission peaks at 4.24 eV. Of that relaxation, 0.32 eV is the correction for the cell's size, mostly for the ions' polarisation beyond it. The motion and its forces are only those within the cell. By the forces that set off that motion, the phonons' mean energy is 50 meV, and so the Huang–Rhys factor is 32. That makes the band 0.67 eV wide at half its height in the cold, and 0.78 eV at 300 K. The two states' parabolas cross 2.8 eV up, which is the classical barrier to capture without light. Any error in HSE06's gap passes into these energies. This capture is at the level (−3/−4), 5.86 eV above the valence-band top and 1.93 eV below the conduction-band bottom. That isn't among the levels above, since the state at a charge of −3 misses being stable by 0.14 eV where it comes nearest. In that state, with one unpaired electron and 88% of the atoms' spin on one S and one O, one Y atom nearby moves 2.0 Å towards the site, and then has 4 O at 2.08 to 2.33 Å.", "At a charge of −3 at least one starting structure didn't settle, or rearranged the whole cell, and is left out. It didn't settle on every site, so a lower one may have been missed. At a charge of −4 the defect has more electrons than its kind usually holds. The extra electrons may be trapped on the host's atoms beside it, and no run shows whether they would be lower if trapped far away."]}, "run_times": {"this_property": ["Our DFT code, r²SCAN single point (34 atoms, 16 k-points): 11 s on 4 vCPUs (AMD EPYC).", "Our DFT code, HSE06 single point with band energies (34 atoms, 2×2×2 k-mesh, bands at 2 k-points): 95 s on 16 vCPUs (AMD EPYC).", "Our DFT code, r²SCAN single point with band energies (34 atoms, 50 k-points, bands at 4 k-points): 8 s on 16 vCPUs (AMD EPYC).", "Our DFT code, r²SCAN DFPT Γ-point phonons, permittivity and Born charges with their ground state (34 atoms, 16 k-points, further k-points of its own for the field's response): 75 s on 16 vCPUs (AMD EPYC).", "pydefect, finite-size charge corrections, 19 runs: 2 to 4 s each on 4 vCPUs, summing to 44 s.", "Its runs, timed or not, include those on the perfect crystal, and any on an element, but not those behind its hull of competing phases."]}}